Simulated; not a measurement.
{"formula": "ZrNb", "space_group": "Pmmn", "property": "orbital make-up of the electronic states", "method": {"name": "r²SCAN, with Löwdin's projections of the states", "program": "our DFT code", "known_error": "In our tests on 61 crystals, our DFT code and VASP agreed within 0.05 eV on a centre and 1 point on a share nine times in ten, but another choice of orbitals often changes a share by 10 to 60% of itself, and typically moves a centre by 0.1 eV, or by 0.3 for an early metal's d and 0.7 for a metal's p."}, "notes": ["Our DFT code projects the states on free atoms' orbitals, made orthogonal by Löwdin's method, and our own script averages over energy, so counts and shares are approximate.", "A shell's centre is the mean energy of the middle 80% of its filled states, over all its element's atoms, and its marks are the means around their 10% and 90% points. Its count includes its share of the bonds, so a formally empty shell has one too.", "Energies are from the Fermi level, and states are counted down to −17 eV. A shell may have gaps between its marks, so its centre is a mean and needn't be a level. Weight in a distant band can pull a mark far out, and the centre too.", "Densities of states are of both spins, and are converged to about 5%, except beside narrow peaks and in dips. Those at the Fermi level are averaged over about 0.1 eV, so beside a steep edge they take in its tail.", "The rest of the states lies in shells that aren't named, such as most elements' outer s, or in no orbital, as between the atoms. Most metals' empty p shells aren't projected on, so their neighbours' counts and shares take in part of that weight."], "caution": "The crystal's structure or ground state is in some doubt; see the notes after the results.", "structure": {"origin_choice": 2, "cell": {"a": 3.414, "b": 4.968, "c": 9.727}, "sites": [["Zr", "2a", 0.25, 0.25, 0.0332], ["Zr", "2b", 0.25, 0.75, 0.2576], ["Nb", "2a", 0.25, 0.25, 0.4944], ["Nb", "2b", 0.25, 0.75, 0.716]], "relaxed_in": "r²SCAN", "starting_structure": "a calculated one from the Open Quantum Materials Database"}, "values": {"filled_shells": {"Zr 4d": {"electrons_per_atom": 3.0, "centre_eV": -1.42, "lower_mark_eV": -2.8, "upper_mark_eV": -0.3}, "Nb 4d": {"electrons_per_atom": 4.3, "centre_eV": -1.55, "lower_mark_eV": -3.0, "upper_mark_eV": -0.3}}, "states_at_the_fermi_level_per_eV_per_atom": 1.3, "mean_states_per_eV_per_atom_in_ranges_from_the_fermi_level": {"−1.5 to 0 eV": 1.45, "−0.3 to 0 eV": 1.28, "0 to 0.3 eV": 1.13, "0 to 1.5 eV": 0.92}, "shares_at_the_fermi_level_percent": {"Nb 4d": 44, "Zr 4d": 43, "the rest": 13}, "states_at_the_fermi_level_per_eV_per_atom_of_its_element": {"Zr 4d": 1.12, "Nb 4d": 1.16}}, "ground_state": {"method": "r²SCAN", "program": "our DFT code", "energy_above_hull_meV_per_atom": 65, "magnetic_order": "none"}, "notes_on_the_results": {"notes": ["Within 1.5 eV of the Fermi level the density of states, per eV and atom and averaged over about 0.1 eV, is highest (1.70) at −0.50 eV. It stays above half of that from −1.58 to +0.78 eV, which reaches beyond those 1.5 eV. Within 1.5 eV of the Fermi level it is lowest (0.64) at +1.40 eV.", "The remaining notes are on the crystal's structure and ground state.", "Another structure of this formula, one from Alexandria in space group P4/nmm, lies 10 meV per atom below the crystal."]}, "run_times": {"this_property": ["Our DFT code, r²SCAN single point with density of states (8 atoms, 280 k-points, 1,729-point k-mesh for the density of states): 12 s on 16 vCPUs (AMD EPYC)."]}}